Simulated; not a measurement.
{"formula": "Ba(O2)5", "space_group": "P4/mmm", "property": "a calculation that gave no result", "of": {"calculation": "the electrons' response", "settings": {"functional": "hse06"}}, "method": {"name": "the electrons' response in HSE06, for the crystal as relaxed in r²SCAN+rVV10", "program": "dft"}, "notes": ["The remaining notes are on the crystal's structure and ground state.", "A real form can lie above another if it is made at high pressure or temperature. DFT can also misrank two forms, as r²SCAN puts rutile above anatase, and hcp Co above bcc.", "Where the moments lie on non-metals, the gap in r²SCAN+rVV10 can be far narrower than a hybrid functional's.", "r²SCAN+rVV10 can choose the wrong magnetic order, or give one to a crystal that really has none."], "caution": "The crystal's structure or ground state is in some doubt; see the notes after the results.", "structure": {"cell": {"a": 6.147, "c": 5.133}, "sites": [["Ba", "1a", 0, 0, 0], ["O", "2h", 0.5, 0.5, 0.1176], ["O", "8s", 0.3989, 0, 0.2035]], "relaxed_in": "r²SCAN+rVV10", "starting_structure": "a calculated one from the Alexandria database"}, "ground_state": {"method": "r²SCAN+rVV10", "program": "dft", "energy_above_hull_meV_per_atom": 189, "magnetic_order": "antiferromagnetic", "kind_of_order_is_decided_in_this_method": false}, "notes_on_the_results": {"notes": ["The electrons, or their response, did not reach self-consistency.", "The remaining notes are on the crystal's structure and ground state.", "Another structure of this formula, one from the Materials Project in space group P4/mcc, lies 22 meV per atom below the crystal.", "The magnetic order is undecided, since the lowest states are too close to rank with confidence."]}, "run_times": {"this_calculation": ["HSE06 single point (22 atoms, 36 k-points, spin-polarised): 30 s on 16 vCPUs (AMD EPYC).", "HSE06 DFPT permittivity and Born charges with their ground state, stopped by an error, 2 runs (22 atoms, 36 k-points, spin-polarised): 11 to 12 min each on 32 vCPUs (AMD EPYC).", "Together these used 12 vCPU-hours."]}}